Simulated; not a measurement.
{"formula": "HfZr2Ge2", "space_group": "P4/mbm", "property": "relaxed structure and formation energy", "method": {"name": "r²SCAN", "program": "dft", "known_error": "On alloys and other crystals with few anions or none in our tests, it missed measured formation enthalpies by 0.05 eV per atom and volumes by 1.5% on average. Its competing phases and elements may have used any of our builds. Put on one zero, their energies agreed within 0.13 meV per atom in nine of ten, but about one magnetic run in fifty ended in another state."}, "notes": ["A learned potential took the relaxation's first steps, and DFT finished it. No distortion of lower symmetry was looked for, except any that an order of spins or orbitals brings, so the crystal may be unstable against one.", "The values with spin–orbit coupling rest on a further run, with no atom moved. All the others leave it out.", "The hull is built from a list of measured and predicted phases of these elements, in the same method. Most of those were relaxed by a learned potential and then loosely by DFT, which in a few left the potential's cell as it was.", "In our tests the cohesive energies of 22 transition metals missed by 0.4 eV per atom on average, and a compound carries its elements' errors in proportion.", "The states at the Fermi level are averaged over about 0.1 eV.", "The formation energy is relative to hcp Hf, ω-Zr (lower in r²SCAN than its usual form) and diamond Ge.", "Our list of phases has no other structure of this formula, so none was compared."], "structure": {"cell": {"a": 7.166, "c": 3.75}, "sites": [["Hf", "2a", 0, 0, 0], ["Zr", "4h", 0.17, 0.67, 0.5], ["Ge", "4g", 0.3696, 0.8696, 0]], "relaxed_in": "r²SCAN", "before_relaxation": {"source": "a calculated one from the Alexandria database", "space_group": "P4/mbm", "cell": {"a": 7.208, "c": 3.743}, "sites": [["Hf", "2a", 0, 0, 0], ["Zr", "4h", 0.1703, 0.6703, 0.5], ["Ge", "4g", 0.3695, 0.8695, 0]]}}, "values": {"formation_energy_eV_per_atom": -0.862, "energy_above_hull_meV_per_atom": 0, "cohesive_energy_eV_per_atom": 5.96, "band_gap_eV": 0.0, "states_at_fermi_level_per_eV_per_atom": 0.72, "unenhanced_sommerfeld_coefficient_mJ_per_K2_per_mol_of_atoms": 1.71, "density_g_per_cm3": 8.73, "volume_Å3_per_atom": 19.26, "magnetic_order": "none", "formation_energy_with_spin_orbit_eV_per_atom": -0.863, "band_gap_with_spin_orbit_eV": 0.0, "states_at_fermi_level_with_spin_orbit_per_eV_per_atom": 0.73, "dimensions_of_bonding": 3, "is_polar": false, "nearest_neighbours_Å": {"Ge–Ge": 2.64, "Zr–Ge": 2.76, "Hf–Ge": 2.81}, "neighbours": {"Hf": "4 Ge at 2.81 Å, 8 Zr at 3.25 Å and 2 Hf at 3.75 Å", "Zr": "6 Ge (2 at 2.76 and 4 at 2.87 Å), 4 Hf at 3.25 Å and 7 Zr (1 at 3.45, 2 at 3.75 and 4 at 3.76 Å)", "Ge": "1 Ge at 2.64 Å, 6 Zr (2 at 2.76 and 4 at 2.87 Å) and 2 Hf at 2.81 Å"}, "lowest_mixture_of_other_formulas": [{"formula": "HfZr5Ge4", "space_group": "P4/m", "share_of_atoms": 0.727, "formation_energy_eV_per_atom": -0.878, "structure_is_from": "our own calculations"}, {"formula": "Hf3Zr2Ge4", "space_group": "P2_1/c", "share_of_atoms": 0.164, "formation_energy_eV_per_atom": -0.853, "structure_is_by_analogy": true}, {"formula": "Hf2Ge", "space_group": "I4/mcm", "share_of_atoms": 0.109, "formation_energy_eV_per_atom": -0.718, "structure_is_from": "the Materials Project"}], "energy_above_that_mixture_meV_per_atom": -6}, "notes_on_the_results": {"notes": ["The relaxed crystal is itself among the listed phases, one from Alexandria.", "No lower state came from starting with parallel or opposed spins. The first, coarse run had moments, which died in the relaxation."]}, "run_times": {"relaxation_and_ground_state": ["The learned potential PET-MAD, first guess at the structure, which DFT may not use (10 atoms): 12 s on 4 vCPUs (Intel Xeon).", "r²SCAN single point, 12 runs: from 10 s (10 atoms, 192 k-points, light settings) to 94 s (20 atoms, 96 k-points, spin-polarised, light settings) on 4 vCPUs (Intel Xeon), summing to 6.1 min.", "r²SCAN relaxation, 2 runs (10 atoms, 192 k-points, spin-polarised): 26 s (5 steps) and 64 s (4 steps) on 4 vCPUs (Intel Xeon).", "r²SCAN single point with band energies (10 atoms, 224 k-points, bands at 138 k-points): 22 s on 4 vCPUs (Intel Xeon 6975P-C).", "r²SCAN single point with density of states (10 atoms, 108 k-points, 864-point k-mesh for the density of states): 39 s on 4 vCPUs (Intel Xeon Platinum 8259CL).", "r²SCAN+SOC single point with density of states (10 atoms, 108 k-points, 864-point k-mesh for the density of states): 18 s on 16 vCPUs (AMD EPYC 9R45).", "Together these used 40 vCPU-minutes."]}}